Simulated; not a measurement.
{"formula": "K3PtH5", "space_group": "P4/mbm", "property": "refractive index and optical absorption", "method": {"name": "r²SCAN by independent particles, moved to HSE06's gap, without excitons, local fields, phonons or spin–orbit coupling", "program": "dft", "known_error": "In our tests on 54 crystals with direct gaps over 1.2 eV, it missed the refractive index measured below the gap by 3% on average, while Abbe numbers were about a quarter too high, and absorption near the edge was often only half the measured."}, "notes": ["If p, d or f levels of Pt form a band edge, spin–orbit coupling mixes them, which can brighten a weak or forbidden transition, though not one that parity forbids, and can shrink the spread between polarisations.", "The onsets share the error of HSE06's gap. In our tests on nine compounds of Pd, Pt or Ir without moments, none an oxide, fluoride or chloride, HSE06 missed the measured gap by 0.3 eV on average, either way.", "Coordinates of k are in the reciprocal axes of the conventional cell.", "The remaining notes are on the crystal's structure and ground state.", "The gap in r²SCAN is typically 20 to 30% too narrow, by our tests."], "caution": "Some of these results are doubtful; see the notes after them.", "structure": {"cell": {"a": 7.356, "c": 5.719}, "sites": [["K", "2a", 0, 0, 0], ["K", "4h", 0.1833, 0.6833, 0.5], ["Pt", "2d", 0, 0.5, 0], ["H", "2b", 0, 0, 0.5], ["H", "8k", 0.3869, 0.8869, 0.2011]], "relaxed_in": "r²SCAN", "starting_structure": "a calculated one from the Materials Project"}, "values": {"refractive_index_at_long_wavelengths": 1.78, "electronic_permittivity": 3.16, "refractive_index_at_589_nm": 1.83, "refractive_index_at_589_nm_by_polarisation": {"across c": 1.83, "along c": 1.84}, "birefringence_at_long_wavelengths": 0.016, "birefringence_at_589_nm": 0.008, "abbe_number": 20, "onset_of_direct_absorption_at_1_per_μm_eV": 4.53, "onset_above_band_gap_eV": 0.37, "onset_of_direct_absorption_at_10_per_μm_eV": 4.65, "direct_absorption_at_589_nm_per_μm": 0, "efficiency_of_an_ideal_solar_cell_0.5_μm_thick_by_direct_absorption_percent": 0.0}, "ground_state": {"method": "r²SCAN", "program": "dft", "energy_above_hull_meV_per_atom": 4, "magnetic_order": "none"}, "notes_on_the_results": {"notes": ["Every transition is moved up by 0.70 eV, which makes the least direct gap 4.53 eV, as in HSE06. The band gap in HSE06 is 4.16 eV, and without phonons nothing is absorbed between the two.", "The transition across r²SCAN's least direct gap, at a point near k = (0.25, 0.25, 0), is weak: its Kane energy 2|p|²/m is 0.32 eV, as a mean over polarisations (0.48 across c and 0.00 along c). The first transition at that point whose mean Kane energy is 1 eV or more lies 0.16 eV higher.", "Some polarisation reaches 1 per μm at 4.53 eV, and at 4.66 eV all of them do, a spread of 0.14 eV. By axis, it is first reached at 4.53 eV across c and 4.66 eV along c.", "Up to 12 eV, the mean ε₂, smoothed, has peaks of 5.0 at 4.9 eV, 6.1 at 6.8 eV and 2.7 at 9.9 eV.", "Spin–orbit coupling, which is left out, narrows the least direct gap by 0.10 eV, and may move the onsets by as much."]}, "run_times": {"this_property": ["HSE06 single point with band energies (18 atoms, 16 k-points, bands at 4 k-points): 14 s on 16 vCPUs (AMD EPYC).", "r²SCAN single point with independent-particle optics, 2 runs (18 atoms, 54 k-points): 11 s (1 k-point for the optics, 45 empty bands) and 2.0 min (73 empty bands) on 4 vCPUs (AMD EPYC).", "Together these used 12 vCPU-minutes."]}}